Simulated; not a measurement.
{"formula": "In2SiTe", "space_group": "I-42d", "property": "phonon spectrum", "method": {"name": "harmonic phonons by finite displacements in r²SCAN+rVV10", "program": "The DFT code for the forces and phonopy 4.13 for the interpolation, with our own scripts for the force constants and sums", "known_error": "In our tests of r²SCAN on insulators without moments, the highest optical frequency at Γ, without any longitudinal shift, was typically 1.3% from the measured one (91 crystals) and the entropy at 298 K 1.2% (62), with nine in ten within about 6 and 4%, but one soft polar mode was 30% too low."}, "notes": ["The force constants are from frozen waves at 4 distinct wavevectors, on a superlattice that is at least 12 Å across.", "The LO–TO splitting is from Born charges and ε∞ found by perturbation theory with r²SCAN.", "The optical frequencies at Γ are without the shift of the longitudinal modes.", "The sums over the modes are given whether or not the crystal survives to each temperature, and leave out anharmonicity and thermal expansion.", "An instability between the calculated wavevectors could be missed, as could a weak one to a uniform strain.", "The Debye temperature is that of a Debye spectrum with the same mean frequency, and can lie far from the usual one, which rests on the sound waves.", "The dispersion's lines are in the reciprocal axes of the conventional cell, and run from Γ up to the wave that doubles the primitive cell. A point with * is interpolated, which is least sure for the lowest branches, and can make a real mode imaginary. At ζ = 0 the longitudinal modes have their shift for that direction.", "Wavevectors q are in the reciprocal axes of the conventional cell.", "The values leave out spin–orbit coupling.", "The remaining notes are on the crystal's structure and ground state.", "Without spin–orbit coupling, a narrow gap in r²SCAN+rVV10 of a compound of Sb, Te, Hg or Tl can be too wide as well as too narrow.", "With spin–orbit coupling a gap in r²SCAN+rVV10 is usually too narrow, so it needn't be nearer the real one than the gap without."], "structure": {"cell": {"a": 6.312, "c": 12.643}, "sites": [["In", "8d", 0.2011, 0.25, 0.125], ["Si", "4a", 0, 0, 0], ["Te", "4b", 0, 0, 0.5]], "relaxed_in": "r²SCAN+rVV10", "starting_structure": "a calculated one from the Alexandria database"}, "values": {"has_imaginary_modes": false, "highest_frequency_cm-1": 367, "optical_frequencies_at_gamma_cm-1": [42, 42, 68, 68, 68, 77, 125, 126, 127, 128, 128, 130, 135, 135, 171, 303, 303, 342, 342, 343, 361], "highest_longitudinal_frequency_at_gamma_cm-1": 367, "frequencies_at_zone_boundary_cm-1": {"q = (1/2, 1/2, 0)": [34, 34, 38, 38, 48, 48, 69, 69, 110, 110, 126, 126, 133, 133, 135, 135, 153, 153, 319, 319, 323, 323, 358, 358], "q = (0, 0, 1)": [35, 35, 43, 43, 48, 48, 60, 60, 94, 94, 129, 129, 135, 135, 137, 137, 157, 157, 313, 313, 330, 330, 357, 357], "q = (1/2, 0, 1/2)": [41, 44, 53, 53, 57, 60, 73, 75, 95, 98, 111, 120, 124, 131, 133, 134, 157, 159, 309, 315, 330, 336, 350, 357]}, "dispersion_cm-1": {"(ζ, 0, 0)": {"ζ = 0": [0, 0, 0, 42, 42, 68, 69, 69, 77, 125, 126, 127, 128, 130, 130, 135, 147, 171, 303, 306, 342, 343, 345, 361], "ζ = 1/4*": [24, 31, 43, 46, 52, 62, 66, 69, 77, 116, 123, 126, 126, 130, 132, 136, 152, 165, 307, 307, 338, 340, 348, 360], "ζ = 1/2*": [43, 44, 48, 54, 54, 62, 72, 76, 90, 104, 108, 124, 124, 129, 134, 135, 156, 158, 309, 316, 329, 336, 351, 357], "ζ = 3/4*": [40, 47, 48, 50, 50, 53, 61, 67, 95, 97, 123, 129, 129, 131, 131, 137, 155, 159, 312, 318, 326, 332, 355, 357], "ζ = 1": [35, 35, 43, 43, 48, 48, 60, 60, 94, 94, 129, 129, 135, 135, 137, 137, 157, 157, 313, 313, 330, 330, 357, 357]}, "(ζ, ζ, 0)": {"ζ = 0": [0, 0, 0, 42, 42, 68, 69, 69, 77, 125, 126, 127, 128, 130, 130, 135, 147, 171, 303, 306, 342, 343, 345, 361], "ζ = 1/8*": [16, 20, 35, 42, 49, 64, 65, 70, 76, 121, 125, 126, 128, 130, 131, 136, 149, 167, 304, 307, 338, 343, 347, 361], "ζ = 1/4*": [30, 37, 44, 50, 53, 61, 68, 69, 73, 117, 124, 125, 128, 131, 133, 136, 151, 161, 308, 310, 333, 338, 350, 360], "ζ = 3/8*": [38, 38, 42, 44, 48, 52, 64, 71, 94, 118, 123, 126, 131, 132, 134, 135, 152, 155, 314, 314, 327, 331, 355, 359], "ζ = 1/2": [34, 34, 38, 38, 48, 48, 69, 69, 110, 110, 126, 126, 133, 133, 135, 135, 153, 153, 319, 319, 323, 323, 358, 358]}, "(0, 0, ζ)": {"ζ = 0": [0, 0, 0, 42, 42, 68, 68, 69, 77, 125, 126, 128, 128, 130, 135, 135, 138, 171, 303, 303, 342, 342, 343, 367], "ζ = 1/4*": [11, 11, 25, 42, 42, 66, 67, 67, 72, 124, 128, 128, 128, 135, 135, 135, 138, 169, 304, 304, 340, 340, 345, 366], "ζ = 1/2*": [22, 22, 43, 43, 46, 60, 63, 64, 64, 119, 128, 128, 132, 136, 136, 138, 144, 165, 307, 307, 337, 337, 348, 364], "ζ = 3/4*": [32, 32, 43, 43, 49, 53, 61, 61, 75, 109, 129, 129, 135, 135, 135, 137, 152, 161, 310, 310, 333, 333, 353, 361], "ζ = 1": [35, 35, 43, 43, 48, 48, 60, 60, 94, 94, 129, 129, 135, 135, 137, 137, 157, 157, 313, 313, 330, 330, 357, 357]}}, "density_of_states": {"bin_width_cm-1": 20, "percent_of_modes": [0, 6, 18, 11, 2, 7, 23, 7, 1, 0, 0, 0, 0, 0, 0, 8, 8, 8, 1]}, "mean_frequency_cm-1": 154, "mean_frequency_by_element_cm-1": {"In": 106, "Si": 300, "Te": 103}, "debye_temperature_of_the_mean_frequency_K": 295, "widest_gap_cm-1": 132, "branch_groups": [{"branches": 18, "range_cm-1": [0, 171], "kinetic_energy_percent": {"In": 63, "Te": 33}}, {"branches": 6, "range_cm-1": [303, 367], "kinetic_energy_percent": {"Si": 87, "In": 12}}], "zero_point_energy_meV_per_atom": 28.6, "vibrational_free_energy_meV_per_atom": {"50 K": 27, "100 K": 21, "200 K": -5, "298 K": -41, "600 K": -194, "1000 K": -458}, "vibrational_entropy_J_per_K_mol_atoms": {"50 K": 7.5, "100 K": 17.1, "200 K": 30.7, "298 K": 39.8, "600 K": 56.6, "1000 K": 69.2}, "isochoric_heat_capacity_J_per_K_mol_atoms": {"50 K": 10.7, "100 K": 17.0, "200 K": 21.8, "298 K": 23.4, "600 K": 24.5, "1000 K": 24.8}, "isochoric_specific_heat_at_298_K_J_per_g_K": 0.243, "mean_on_site_force_constant_N_per_m": {"In": 112, "Si": 162, "Te": 92}, "rms_displacement_along_one_axis_at_298_K_Å": {"In": 0.126, "Si": 0.116, "Te": 0.113}, "rms_displacement_along_one_axis_at_0_K_Å": {"In": 0.045, "Si": 0.053, "Te": 0.041}, "rms_displacement_by_axis_at_298_K_Å": {"In": {"c": 0.125, "perpendicular to c": 0.127}, "Si": {"c": 0.112, "perpendicular to c": 0.118}, "Te": {"c": 0.115, "perpendicular to c": 0.113}}}, "ground_state": {"method": "r²SCAN+rVV10", "program": "dft", "energy_above_hull_meV_per_atom": 81, "magnetic_order": "none"}, "notes_on_the_results": {"notes": ["The zone's boundary is listed only where a wave doubles the cell. The softest mode there has 64% of its kinetic energy on In and 31% on Te, and moves the atoms mostly perpendicular to c."]}, "run_times": {"this_property": ["r²SCAN+rVV10 single point (8 atoms, 256 k-points): 24 s on 4 vCPUs (AMD EPYC).", "r²SCAN+rVV10 single point, 30 runs: from 15 s (8 atoms, 256 k-points) to 60 s (16 atoms, 128 k-points) on 16 vCPUs, summing to 16 min.", "r²SCAN DFPT permittivity and Born charges with their ground state (8 atoms, 5×5×5 k-mesh, 7×7×7 k-mesh for the density and further k-points of its own for the field's response): 91 s on 16 vCPUs (AMD EPYC).", "phonopy, phonon spectrum and thermal properties from given force constants (8 atoms): 2 s on 4 vCPUs (AMD EPYC).", "phonopy, phonon density of states from given force constants (8 atoms): 2 s on 4 vCPUs (AMD EPYC).", "phonopy, phonon dispersion from given force constants (8 atoms): 2 s on 4 vCPUs (AMD EPYC).", "Together these used 4.8 vCPU-hours."]}}